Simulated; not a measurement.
{"series": "GaN with 4 X on cation sites, in a cell of 48 formula units, as a film at 0% strain", "what_changes": "the element X", "about": "These values are gathered from the members' own records, and the series may have further members that aren't given here. A pair of members is compared in the methods that have both. The methods disagree on it if two put it in opposite orders, each by more than any stated margin, and it's otherwise too close to tell if one is within that margin. Signs are counted likewise. A percentage is null where the mean size is within the margin. Agreement between methods doesn't show that they're right.", "quantities": [{"quantity": "the wurtzite phase's gap, in eV", "methods_and_checks": ["DFT, from structures that the learned potential PET-MAD proposed. Each semilocal functional has its own relaxations, and any other method is a single point on those of r²SCAN+rVV10. A film is a bulk cell, strained from its own composition's stress-free wurtzite phase. The gap counts a defect's level. The nearest checks against measurements follow. The HSE06 gap, against AlScN, AlBN, AlYN and ZnMgO films: 12% off on 13 values (mark 10%); the changes are 39% off; 7 of 8 go the right way. This missed our marks."], "members": [{"member": "Sc", "r²SCAN+rVV10": 2.56, "r²SCAN": 2.56, "PBEsol": 2.1, "LDA": 2.34, "HSE06": 3.43}, {"member": "B", "r²SCAN+rVV10": 2.58, "r²SCAN": 2.58, "PBEsol": 2.1, "LDA": 2.34, "HSE06": 3.49}, {"member": "Y", "r²SCAN+rVV10": 2.35, "r²SCAN": 2.34, "PBEsol": 1.9, "LDA": 2.13, "HSE06": 3.21}, {"member": "Gd", "r²SCAN+rVV10": 2.29, "r²SCAN": 2.29, "PBEsol": 1.83, "LDA": 2.04, "HSE06": 3.18}, {"member": "La", "r²SCAN+rVV10": 1.88, "r²SCAN": 1.88, "PBEsol": 1.43, "LDA": 1.61, "HSE06": 2.8}, {"member": "Lu", "r²SCAN+rVV10": 2.41, "r²SCAN": 2.4, "PBEsol": 1.95, "LDA": 2.19, "HSE06": 3.27}, {"member": "In", "r²SCAN+rVV10": 2.05, "r²SCAN": 2.05, "PBEsol": 1.6, "LDA": 1.82, "HSE06": 2.93}], "agreement": {"margin": 0.03, "all methods": {"on_each_member's_sign": {"agree": 7, "disagree": 0}, "on_each_pair's_order": {"agree": 19, "disagree": 0, "too_close_to_tell": 2}}, "r²SCAN against r²SCAN+rVV10": {"on_each_member's_sign": {"agree": 7, "disagree": 0}, "on_each_pair's_order": {"agree": 20, "disagree": 0, "too_close_to_tell": 1}, "mean_difference": -0.00286, "mean_absolute_difference_as_percent_of_the_mean_size": 0.1, "mean_absolute_difference_in_changes_between_members_as_percent_of_their_mean_size": 1.5}, "PBEsol against r²SCAN+rVV10": {"on_each_member's_sign": {"agree": 7, "disagree": 0}, "on_each_pair's_order": {"agree": 20, "disagree": 0, "too_close_to_tell": 1}, "mean_difference": -0.459, "mean_absolute_difference_as_percent_of_the_mean_size": 19.9, "mean_absolute_difference_in_changes_between_members_as_percent_of_their_mean_size": 3.7}, "LDA against r²SCAN+rVV10": {"on_each_member's_sign": {"agree": 7, "disagree": 0}, "on_each_pair's_order": {"agree": 20, "disagree": 0, "too_close_to_tell": 1}, "mean_difference": -0.236, "mean_absolute_difference_as_percent_of_the_mean_size": 10.2, "mean_absolute_difference_in_changes_between_members_as_percent_of_their_mean_size": 7.1}, "HSE06 against r²SCAN+rVV10": {"on_each_member's_sign": {"agree": 7, "disagree": 0}, "on_each_pair's_order": {"agree": 19, "disagree": 0, "too_close_to_tell": 2}, "mean_difference": 0.884, "mean_absolute_difference_as_percent_of_the_mean_size": 38.4, "mean_absolute_difference_in_changes_between_members_as_percent_of_their_mean_size": 9.3}}}, {"quantity": "the barrier to uniform reversal by the layered hexagonal structure, in meV per formula unit", "methods_and_checks": ["DFT, from structures that the learned potential PET-MAD proposed. Each semilocal functional has its own relaxations, and any other method is a single point on those of r²SCAN+rVV10. A film is a bulk cell, strained from its own composition's stress-free wurtzite phase. A barrier is its top over the starting state, so it leaves out the larger climb from any lower structure on the way. Barriers have no measured values. The nearest checks against measurements follow, for r²SCAN+rVV10. The steepest slope of a uniform reversal's energy against its polarisation, in stress-free cells, against alloy films' coercive fields: 4.0 times as large on 9 values (mark 50%). This missed our marks. In clamped AlScN it's 6 times. Films switch by nuclei and moving walls. That slope's relative changes, against those of coercive fields: the changes are 39% off; 12 of 14 go the right way. This met our marks."], "members": [{"member": "Sc", "r²SCAN+rVV10": 514.4, "r²SCAN": 507.8, "PBEsol": 488.6, "LDA": 512.2, "HSE06": 515.0}, {"member": "B", "r²SCAN+rVV10": 485.1, "r²SCAN": 470.6, "PBEsol": 469.1, "LDA": 497.8, "HSE06": 476.8}, {"member": "Y", "r²SCAN+rVV10": 507.9, "r²SCAN": 499.2, "PBEsol": 481.0, "LDA": 505.9, "HSE06": 505.6}, {"member": "Gd", "r²SCAN+rVV10": 513.4, "r²SCAN": 503.8, "PBEsol": 485.8, "LDA": 511.3, "HSE06": 511.5}, {"member": "La", "r²SCAN+rVV10": 507.8, "r²SCAN": 492.7, "PBEsol": 480.2, "LDA": 506.9, "HSE06": 501.0}, {"member": "Lu", "r²SCAN+rVV10": 515.0, "r²SCAN": 507.6, "PBEsol": 489.3, "LDA": 514.3, "HSE06": 516.7}, {"member": "In", "r²SCAN+rVV10": 568.3, "r²SCAN": 558.1, "PBEsol": 542.1, "LDA": 570.0, "HSE06": 566.5}], "agreement": {"margin": 2.0, "all methods": {"on_each_member's_sign": {"agree": 7, "disagree": 0}, "on_each_pair's_order": {"agree": 17, "disagree": 0, "too_close_to_tell": 4}}, "r²SCAN against r²SCAN+rVV10": {"on_each_member's_sign": {"agree": 7, "disagree": 0}, "on_each_pair's_order": {"agree": 17, "disagree": 0, "too_close_to_tell": 4}, "mean_difference": -10.3, "mean_absolute_difference_as_percent_of_the_mean_size": 2.0, "mean_absolute_difference_in_changes_between_members_as_percent_of_their_mean_size": 15.2}, "PBEsol against r²SCAN+rVV10": {"on_each_member's_sign": {"agree": 7, "disagree": 0}, "on_each_pair's_order": {"agree": 17, "disagree": 0, "too_close_to_tell": 4}, "mean_difference": -25.1, "mean_absolute_difference_as_percent_of_the_mean_size": 4.9, "mean_absolute_difference_in_changes_between_members_as_percent_of_their_mean_size": 14.7}, "LDA against r²SCAN+rVV10": {"on_each_member's_sign": {"agree": 7, "disagree": 0}, "on_each_pair's_order": {"agree": 17, "disagree": 0, "too_close_to_tell": 4}, "mean_difference": 0.929, "mean_absolute_difference_as_percent_of_the_mean_size": 0.6, "mean_absolute_difference_in_changes_between_members_as_percent_of_their_mean_size": 19.8}, "HSE06 against r²SCAN+rVV10": {"on_each_member's_sign": {"agree": 7, "disagree": 0}, "on_each_pair's_order": {"agree": 17, "disagree": 0, "too_close_to_tell": 4}, "mean_difference": -2.69, "mean_absolute_difference_as_percent_of_the_mean_size": 0.6, "mean_absolute_difference_in_changes_between_members_as_percent_of_their_mean_size": 16.7}}}, {"quantity": "the barrier on the lowest free path found, in meV per formula unit", "methods_and_checks": ["DFT, from structures that the learned potential PET-MAD proposed. Each semilocal functional has its own relaxations, and any other method is a single point on those of r²SCAN+rVV10. A film is a bulk cell, strained from its own composition's stress-free wurtzite phase. A barrier is its top over the starting state, so it leaves out the larger climb from any lower structure on the way. On a free path the rows of atoms needn't reverse in step, so its barrier depends on the cell's size. The main method is r²SCAN+rVV10. The other methods have only the saddle that is highest in the main one. Barriers have no measured values. The nearest checks against measurements follow, for r²SCAN+rVV10. The steepest slope of a uniform reversal's energy against its polarisation, in stress-free cells, against alloy films' coercive fields: 4.0 times as large on 9 values (mark 50%). This missed our marks. In clamped AlScN it's 6 times. Films switch by nuclei and moving walls. That slope's relative changes, against those of coercive fields: the changes are 39% off; 12 of 14 go the right way. This met our marks."], "members": [{"member": "Sc", "r²SCAN+rVV10": 109.8, "r²SCAN": 103.5, "PBEsol": 102.7, "LDA": 110.2, "HSE06": 100.9}, {"member": "B", "r²SCAN+rVV10": 117.4, "r²SCAN": 110.2, "PBEsol": 110.6, "LDA": 119.2, "HSE06": 107.0}, {"member": "Y", "r²SCAN+rVV10": 101.9, "r²SCAN": 95.6, "PBEsol": 95.8, "LDA": 102.9, "HSE06": 93.1}, {"member": "Gd", "r²SCAN+rVV10": 100.1, "r²SCAN": 94.2, "PBEsol": 94.1, "LDA": 100.8, "HSE06": 91.6}, {"member": "La", "r²SCAN+rVV10": 88.3, "r²SCAN": 82.0, "PBEsol": 82.8, "LDA": 89.0, "HSE06": 79.6}, {"member": "Lu", "r²SCAN+rVV10": 107.6, "r²SCAN": 101.4, "PBEsol": 101.0, "LDA": 108.2, "HSE06": 98.3}, {"member": "In", "r²SCAN+rVV10": 119.7, "r²SCAN": 112.9, "PBEsol": 112.1, "LDA": 120.1, "HSE06": 110.5}], "agreement": {"margin": 2.0, "all methods": {"on_each_member's_sign": {"agree": 7, "disagree": 0}, "on_each_pair's_order": {"agree": 18, "disagree": 0, "too_close_to_tell": 3}}, "r²SCAN against r²SCAN+rVV10": {"on_each_member's_sign": {"agree": 7, "disagree": 0}, "on_each_pair's_order": {"agree": 20, "disagree": 0, "too_close_to_tell": 1}, "mean_difference": -6.43, "mean_absolute_difference_as_percent_of_the_mean_size": 6.0, "mean_absolute_difference_in_changes_between_members_as_percent_of_their_mean_size": 3.7}, "PBEsol against r²SCAN+rVV10": {"on_each_member's_sign": {"agree": 7, "disagree": 0}, "on_each_pair's_order": {"agree": 18, "disagree": 0, "too_close_to_tell": 3}, "mean_difference": -6.53, "mean_absolute_difference_as_percent_of_the_mean_size": 6.1, "mean_absolute_difference_in_changes_between_members_as_percent_of_their_mean_size": 6.7}, "LDA against r²SCAN+rVV10": {"on_each_member's_sign": {"agree": 7, "disagree": 0}, "on_each_pair's_order": {"agree": 18, "disagree": 0, "too_close_to_tell": 3}, "mean_difference": 0.8, "mean_absolute_difference_as_percent_of_the_mean_size": 0.8, "mean_absolute_difference_in_changes_between_members_as_percent_of_their_mean_size": 4.0}, "HSE06 against r²SCAN+rVV10": {"on_each_member's_sign": {"agree": 7, "disagree": 0}, "on_each_pair's_order": {"agree": 20, "disagree": 0, "too_close_to_tell": 1}, "mean_difference": -9.11, "mean_absolute_difference_as_percent_of_the_mean_size": 8.6, "mean_absolute_difference_in_changes_between_members_as_percent_of_their_mean_size": 5.3}}}, {"quantity": "the polarisation that reverses by the layered hexagonal structure, in μC/cm²", "methods_and_checks": ["DFT, from structures that the learned potential PET-MAD proposed. Each semilocal functional has its own relaxations, and any other method is a single point on those of r²SCAN+rVV10. A film is a bulk cell, strained from its own composition's stress-free wurtzite phase. The nearest checks against measurements follow, for r²SCAN+rVV10. The polarisation, against the remanent one of AlScN, AlBN, AlYN, AlGdN, GaScN and ZnMgO films: 7% off on 15 values (mark 10%); the changes are 37% off; 6 of 6 go the right way. This met our marks."], "members": [{"member": "Sc", "r²SCAN+rVV10": 130.4, "r²SCAN": 129.8, "PBEsol": 130.1, "LDA": 132.8}, {"member": "B", "r²SCAN+rVV10": 138.3, "r²SCAN": 137.6, "PBEsol": 137.9, "LDA": 140.8}, {"member": "Y", "r²SCAN+rVV10": 127.2, "r²SCAN": 126.6, "PBEsol": 127.0, "LDA": 129.5}, {"member": "Gd", "r²SCAN+rVV10": 127.2, "r²SCAN": 126.6, "PBEsol": 126.9, "LDA": 129.5}, {"member": "La", "r²SCAN+rVV10": 126.5, "r²SCAN": 125.8, "PBEsol": 126.0, "LDA": 128.6}, {"member": "Lu", "r²SCAN+rVV10": 128.7, "r²SCAN": 128.2, "PBEsol": 128.5, "LDA": 131.2}, {"member": "In", "r²SCAN+rVV10": 131.4, "r²SCAN": 130.7, "PBEsol": 131.1, "LDA": 133.8}], "agreement": {"margin": 0.3, "all methods": {"on_each_member's_sign": {"agree": 7, "disagree": 0}, "on_each_pair's_order": {"agree": 20, "disagree": 0, "too_close_to_tell": 1}}, "r²SCAN against r²SCAN+rVV10": {"on_each_member's_sign": {"agree": 7, "disagree": 0}, "on_each_pair's_order": {"agree": 20, "disagree": 0, "too_close_to_tell": 1}, "mean_difference": -0.629, "mean_absolute_difference_as_percent_of_the_mean_size": 0.5, "mean_absolute_difference_in_changes_between_members_as_percent_of_their_mean_size": 1.9}, "PBEsol against r²SCAN+rVV10": {"on_each_member's_sign": {"agree": 7, "disagree": 0}, "on_each_pair's_order": {"agree": 20, "disagree": 0, "too_close_to_tell": 1}, "mean_difference": -0.314, "mean_absolute_difference_as_percent_of_the_mean_size": 0.2, "mean_absolute_difference_in_changes_between_members_as_percent_of_their_mean_size": 2.8}, "LDA against r²SCAN+rVV10": {"on_each_member's_sign": {"agree": 7, "disagree": 0}, "on_each_pair's_order": {"agree": 20, "disagree": 0, "too_close_to_tell": 1}, "mean_difference": 2.36, "mean_absolute_difference_as_percent_of_the_mean_size": 1.8, "mean_absolute_difference_in_changes_between_members_as_percent_of_their_mean_size": 3.6}}}]}